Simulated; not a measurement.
{"formula": "Bi4GeTe6S", "space_group": "P-3m1", "property": "relaxed structure and formation energy", "method": {"name": "r²SCAN+rVV10", "program": "dft", "known_error": "On layered crystals in our tests, it missed measured formation enthalpies by 0.08 eV per atom and volumes by 1.9% on average. Its competing phases and elements may have used any of our builds. Put on one zero, their energies agreed within 0.13 meV per atom in nine of ten, but about one magnetic run in fifty ended in another state."}, "notes": ["A learned potential took the relaxation's first steps, and DFT finished it. No distortion of lower symmetry was looked for, except any that an order of spins or orbitals brings, so the crystal may be unstable against one.", "The hull is built from a list of measured and predicted phases of these elements, in the same method. Most of those were relaxed by a learned potential and then loosely by DFT, which in a few left the potential's cell as it was.", "Without spin–orbit coupling, which lowers free atoms of Tl, Pb, Bi and Po, the cohesive energy is too high.", "A label such as Bi1 counts that element's sites, in the structure's order.", "Our list of phases has no other structure of this formula, so none was compared.", "Without spin–orbit coupling, the gap in r²SCAN+rVV10 of a compound of Pb, Bi or Po can be far wider than the real one, as it is in PbTe and Bi₂Te₃.", "With spin–orbit coupling a gap in r²SCAN+rVV10 is usually too narrow, so it needn't be nearer the real one than the gap without."], "caution": "Some of these results are doubtful; see the notes after them.", "values": {"formation_energy_eV_per_atom": -0.255, "energy_above_hull_meV_per_atom": 18, "cohesive_energy_eV_per_atom": 2.95, "band_gap_eV": 0.6, "gap_is_direct": true, "least_direct_gap_eV": 0.6, "density_g_per_cm3": 7.33, "volume_Å3_per_atom": 32.2, "magnetic_order": "none", "formation_energy_with_spin_orbit_eV_per_atom": -0.185, "band_gap_with_spin_orbit_eV": 0.0, "states_at_fermi_level_with_spin_orbit_per_eV_per_atom": null, "dimensions_of_bonding": 2, "is_polar": false, "nearest_neighbours_Å": {"Ge–Te": 2.99, "Bi–S": 3.02, "Bi–Te": 3.04}, "neighbours": {"Bi1": "6 Te (3 at 3.04 and 3 at 3.26 Å) [BiTe₆ octahedron, angles 83 to 94°]", "Bi2": "3 S at 3.02 Å and 3 Te at 3.04 Å", "Ge": "6 Te at 2.99 Å [GeTe₆ octahedron]", "Te1 and Te2": "3 Bi at 3.04 Å", "Te3": "3 Ge at 2.99 Å and 3 Bi at 3.26 Å", "S": "6 Bi at 3.02 Å"}, "lowest_mixture_of_other_formulas": [{"formula": "Bi2Te3", "space_group": "R-3m", "share_of_atoms": 0.833, "formation_energy_eV_per_atom": -0.268, "structure_is_from": "the Materials Project"}, {"formula": "GeS2", "space_group": "I-42d", "share_of_atoms": 0.125, "formation_energy_eV_per_atom": -0.399, "structure_is_from": "the Materials Project"}, {"formula": "Ge", "share_of_atoms": 0.042}], "energy_above_that_mixture_meV_per_atom": 18}, "structure": {"cell": {"a": 4.302, "c": 24.113}, "sites": [["Bi", "2d", "1/3", "2/3", 0.1562], ["Bi", "2d", "1/3", "2/3", 0.4291], ["Ge", "1a", 0, 0, 0], ["Te", "2c", 0, 0, 0.229], ["Te", "2d", "1/3", "2/3", 0.6437], ["Te", "2d", "1/3", "2/3", 0.9312], ["S", "1b", 0, 0, 0.5]], "relaxed_in": "r²SCAN+rVV10", "before_relaxation": {"source": "a calculated one, made by putting other elements into a structure from the Materials Project or the Crystallography Open Database and relaxing it with the learned potential PET-OMat", "space_group": "P-3m1", "cell": {"a": 4.368, "c": 24.822}, "sites": [["Bi", "2d", "1/3", "2/3", 0.153], ["Bi", "2d", "1/3", "2/3", 0.4322], ["Ge", "1a", 0, 0, 0], ["Te", "2c", 0, 0, 0.2225], ["Te", "2d", "1/3", "2/3", 0.6378], ["Te", "2d", "1/3", "2/3", 0.9333], ["S", "1b", 0, 0, 0.5]]}}, "notes_on_the_results": {"notes": ["The values with spin–orbit coupling rest on a further run, with no atom moved. All the others leave it out. In our tests on four compounds of Pb, formation energies lay 0.12 eV per atom below measured enthalpies on average without the coupling, and 0.03 below with it. Its states at the Fermi level have no value with spin–orbit coupling, since the mesh of k-points doesn't resolve so few.", "With a gap as narrow as this crystal's, r²SCAN+rVV10 can put the wrong valley lowest, as it does in Ge.", "Through its 6 Te, Bi1 shares edges with 6 Bi and 3 Ge, and corners with 3 Ge. Through its 3 Te and 3 S, Bi2 shares edges with 9 Bi, and corners with 3 Bi (Bi–S–Bi 180°). Through its 6 Te, Ge shares edges with 6 Bi and 6 Ge, and corners with 6 Bi.", "The strongest bonds, judged by their lengths, form layers, and the shortest contact between those is Te–Te at 3.95 Å.", "The formation energy is relative to rhombohedral Bi, diamond Ge, trigonal Te and orthorhombic S₈.", "No moments survive from a start with parallel spins.", "The band gap is direct, at A.", "With spin–orbit coupling it has no gap, as the valence and conduction bands touch."]}, "run_times": {"relaxation_and_ground_state": ["r²SCAN+rVV10 single point, 2 runs (12 atoms): 6 s (36 k-points) and 9 s (27 k-points, spin-polarised) on 4 vCPUs.", "r²SCAN+rVV10 relaxation (12 atoms, 98 k-points, 6 steps): 17 s on 4 vCPUs (AMD EPYC 9R45).", "r²SCAN+rVV10 relaxation (12 atoms, 144 k-points, 4 steps): 9 s on 16 vCPUs (Intel Xeon).", "r²SCAN+rVV10 single point with band energies (12 atoms, 98 k-points, bands at 71 k-points): 3 s on one H100 GPU.", "r²SCAN+rVV10 single point with band energies (12 atoms, 98 k-points, bands at 4 k-points): 10 s on 4 vCPUs (Intel Xeon 6975P-C).", "r²SCAN+rVV10+SOC single point with band energies (12 atoms, 36 k-points, bands at 8 k-points): 24 s on 4 vCPUs (Intel Xeon 6975P-C).", "r²SCAN+rVV10+SOC single point with density of states (12 atoms, 98 k-points, 784-point k-mesh for the density of states): 3.3 min on 16 vCPUs (AMD EPYC).", "Together these used 59 vCPU-minutes and 3 s of an H100."]}}